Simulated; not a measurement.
{"formula": "PdAuF4", "space_group": "C2/c", "property": "phonon spectrum", "method": {"name": "harmonic phonons by finite displacements in r²SCAN", "program": "Our DFT code for the forces and phonopy 4.13 for the interpolation, with our own scripts for the force constants and sums", "known_error": "In our tests of r²SCAN, 11 of 136 crystals with a measured structure had an imaginary mode, and in 7 crystals whose lowest mode was at 20i to 73i cm⁻¹, VASP's lay within 9 cm⁻¹ of it."}, "notes": ["The force constants are from frozen waves at 6 distinct wavevectors, on a superlattice that is at least 10 Å across.", "The electrons are smeared by 0.15 eV, which weakens any anomaly that comes from the Fermi surface.", "The zone's boundary is listed only where a wave doubles the cell.", "The k-points can move a metal's low modes far: in our tests a denser mesh raised one by half in one metal, and made a large imaginary one real in another.", "The spectrum is that of this magnetic state, and weak moments that the real metal lacks could hide an instability.", "The dispersion's lines are in the reciprocal axes of the conventional cell, and run from Γ up to the wave that doubles the primitive cell. A point with * is interpolated, which is least sure for the lowest branches, and can make a real mode imaginary.", "A negative frequency is an imaginary one.", "Wavevectors q are in the reciprocal axes of the conventional cell. After ≡ comes the shortest equivalent one.", "The values leave out spin–orbit coupling.", "The remaining notes are on the crystal's structure and ground state.", "Without a U, r²SCAN can turn an insulating oxide or halide with moments into a metal.", "r²SCAN can give a metal moments that are too large, or that the real one lacks, and can choose the wrong order."], "caution": "Some of these results are doubtful; see the notes after them.", "structure": {"cell": {"a": 7.008, "b": 12.857, "c": 5.419, "beta": 128.07}, "sites": [["Pd", "4e", 0, 0.3109, 0.25], ["Au", "4a", 0, 0, 0], ["F", "8f", 0.1842, 0.4237, 0.2124], ["F", "8f", 0.1992, 0.1993, 0.249]], "relaxed_in": "r²SCAN", "starting_structure": "a calculated one from the Alexandria database"}, "values": {"has_imaginary_modes": true, "most_imaginary_frequency_cm-1": -216, "most_imaginary_at": "q = (1, 0, 0) ≡ (0, 1, 0)", "highest_frequency_cm-1": 522, "optical_frequencies_at_gamma_cm-1": [-183, 48, 52, 66, 71, 96, 105, 117, 138, 142, 162, 170, 174, 190, 195, 202, 205, 221, 259, 264, 268, 278, 295, 301, 305, 359, 390, 397, 401, 467, 477, 513, 522], "frequencies_at_zone_boundary_cm-1": {"q = (1, 0, 0) ≡ (0, 1, 0)": [-216, 13, 28, 39, 59, 59, 71, 76, 82, 84, 110, 122, 136, 148, 161, 180, 184, 195, 202, 212, 212, 235, 254, 272, 277, 294, 305, 312, 331, 376, 399, 407, 477, 489, 516, 522], "q = (1/2, 1/2, 1/2)": [-158, 28, 35, 47, 49, 65, 70, 76, 100, 110, 112, 117, 132, 144, 170, 176, 181, 195, 202, 210, 215, 243, 262, 278, 278, 291, 301, 309, 344, 386, 400, 406, 475, 489, 518, 518], "q = (1, 0, 1/2) ≡ (0, 1, 1/2)": [-143, -143, 30, 30, 46, 46, 53, 53, 81, 81, 117, 117, 147, 147, 159, 159, 179, 179, 192, 192, 222, 222, 259, 259, 291, 291, 303, 303, 357, 357, 397, 397, 491, 491, 517, 517], "q = (1/2, 1/2, 0)": [-100, -62, 35, 42, 48, 52, 54, 58, 68, 83, 90, 125, 142, 149, 158, 168, 184, 189, 192, 197, 217, 224, 243, 283, 284, 292, 294, 325, 362, 377, 383, 410, 467, 489, 513, 520], "q = (0, 0, 1/2)": [-99, -99, 48, 48, 57, 57, 69, 69, 84, 84, 113, 113, 134, 134, 147, 147, 184, 184, 195, 195, 224, 224, 262, 262, 290, 290, 314, 314, 372, 372, 400, 400, 474, 474, 516, 516]}, "dispersion_cm-1": {"(ζ, 0, 0)": {"ζ = 0": [-183, 0, 0, 0, 48, 52, 66, 71, 96, 105, 117, 138, 142, 162, 170, 174, 190, 195, 202, 205, 221, 259, 264, 268, 278, 295, 301, 305, 359, 390, 397, 401, 467, 477, 513, 522], "ζ = 1/2*": [-87, -86, 34, 42, 52, 55, 57, 60, 72, 73, 92, 126, 143, 149, 160, 171, 179, 190, 191, 197, 221, 222, 243, 277, 288, 293, 298, 320, 365, 377, 382, 407, 473, 484, 514, 521], "ζ = 1": [-216, 13, 28, 39, 59, 59, 71, 76, 82, 84, 110, 122, 136, 148, 161, 180, 184, 195, 202, 212, 212, 235, 254, 272, 277, 294, 305, 312, 331, 376, 399, 407, 477, 489, 516, 522]}, "(0, ζ, 0)": {"ζ = 0": [-183, 0, 0, 0, 48, 52, 66, 71, 96, 105, 117, 138, 142, 162, 170, 174, 190, 195, 202, 205, 221, 259, 264, 268, 278, 295, 301, 305, 359, 390, 397, 401, 467, 477, 513, 522], "ζ = 1/2*": [-199, 11, 27, 31, 38, 60, 67, 71, 86, 107, 111, 128, 140, 158, 166, 177, 186, 199, 199, 209, 214, 245, 259, 274, 275, 297, 300, 309, 343, 381, 400, 407, 471, 480, 517, 522], "ζ = 1": [-216, 13, 28, 39, 59, 59, 71, 76, 82, 84, 110, 122, 136, 148, 161, 180, 184, 195, 202, 212, 212, 235, 254, 272, 277, 294, 305, 312, 331, 376, 399, 407, 477, 489, 516, 522]}, "(0, 0, ζ)": {"ζ = 0": [-183, 0, 0, 0, 48, 52, 66, 71, 96, 105, 117, 138, 142, 162, 170, 174, 190, 195, 202, 205, 221, 259, 264, 268, 278, 295, 301, 305, 359, 390, 397, 401, 467, 477, 513, 522], "ζ = 1/4*": [-174, 25, 39, 42, 55, 56, 68, 72, 92, 94, 118, 124, 131, 158, 166, 169, 190, 193, 198, 205, 215, 227, 256, 278, 280, 293, 305, 315, 355, 391, 396, 401, 469, 475, 514, 521], "ζ = 1/2": [-99, -99, 48, 48, 57, 57, 69, 69, 84, 84, 113, 113, 134, 134, 147, 147, 184, 184, 195, 195, 224, 224, 262, 262, 290, 290, 314, 314, 372, 372, 400, 400, 474, 474, 516, 516]}}, "density_of_states": {"bin_width_cm-1": 40, "percent_of_modes": [5, 14, 8, 9, 13, 8, 6, 10, 3, 6, 3, 3, 7, 2], "percent_imaginary": 3.5}, "mean_frequency_cm-1": null, "zero_point_energy_meV_per_atom": null, "vibrational_entropy_J_per_K_mol_atoms": null, "isochoric_heat_capacity_J_per_K_mol_atoms": null}, "ground_state": {"method": "r²SCAN", "program": "our DFT code", "energy_above_hull_meV_per_atom": 95, "magnetic_order": "antiferromagnetic"}, "notes_on_the_results": {"notes": ["The imaginary modes weren't calculated again with more k-points, although too few can make one where the bands are steep.", "There are imaginary modes at 6 of the 6 wavevectors that were calculated. The lowest calculated mode is 216i cm⁻¹ at the zone-boundary point q = (1, 0, 0) ≡ (0, 1, 0). It has 99% of its kinetic energy on F. F moves furthest. So in r²SCAN the crystal would distort at 0 K, but that functional can invent such a mode in a magnetic metal. In our test it gave a stable ferromagnet (hcp Co) a mode of about 250i cm⁻¹ in two codes, where PBEsol has a real one at 266 cm⁻¹.", "The sums over the modes don't count as values, since they need every mode to be real. With every imaginary mode, which is 3.5% of all, taken as a real one of the same size, the sums over the zone give a mean frequency of 222 cm⁻¹, a zero-point energy of 41.4 meV per atom, and at 298 K an entropy of 31.4 and a heat capacity of 22.1 J/(K·mol of atoms). The lowest gap in the spectrum runs from 325 to 331 cm⁻¹.", "It's calculated as a metal, without LO–TO splitting, so if the real crystal has a gap, the top of each band of modes may be too low.", "The forces are those of its calculated antiferromagnetic order at 0 K."]}, "run_times": {"this_property": ["Our DFT code, r²SCAN single point, 92 runs (spin-polarised): from 46 s (24 atoms, 160 k-points) to 5.4 min (48 atoms, 80 k-points) on 16 vCPUs, summing to 4.1 h.", "phonopy, phonon spectrum and thermal properties from given force constants (12 atoms): 2 s on 4 vCPUs (AMD EPYC).", "phonopy, phonon density of states from given force constants (12 atoms): 2 s on 4 vCPUs (AMD EPYC).", "phonopy, phonon dispersion from given force constants (12 atoms): 2 s on 4 vCPUs (AMD EPYC).", "Together these used 65 vCPU-hours."]}}